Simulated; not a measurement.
{"series": "XPS lines: The electrode's outermost N site at interface 1, in a stack of amorphous HfO₂ and amorphous SiO₂ between TiN(001) electrodes with 1.7 more O per nm², by what takes it", "what_changes": "what takes it. The atom with the hole differs too, as each member says", "about": "These values are gathered from the members' own records, and the series may have further members that aren't given here. A pair of members is compared in the methods that have both. The methods disagree on it if two put it in opposite orders, each by more than any stated margin, and it's otherwise too close to tell if one is within that margin. Signs are counted likewise. A percentage is null where the mean size is within the margin. Agreement between methods doesn't show that they're right.", "quantities": [{"quantity": "the change that the defect makes in an atom's O 1s binding energy, in eV", "methods_and_checks": ["XPS binding energies by ΔSCF in VASP 6.6.1, with plane waves to 420 eV and PAW potentials, in the meta-GGA r²SCAN, the meta-GGA LAK and the GGA PBEsol, each self-consistent. A binding energy is the total energy with one core electron taken from one atom, less the ground state's, with the atoms held. The valence electrons relax about the hole. The hole is spherical and has no spin, and the other core electrons are frozen, so there are no multiplets, spin–orbit splittings, satellites or widths. The structures were relaxed beforehand in our DFT code's r²SCAN. The runs have the one k-point (¼, ¼, 0), 0.2 eV of Gaussian smearing and no spin. The electron goes to the Fermi level, so the cell stays neutral. The hole's periodic images are removed by this study's own model of a Gaussian charge between grounded plates, with the oxide's calculated optical permittivity. The metal's electrons screen the hole, partly on its own atom, whose gain is counted in the bands within about 1 eV of the Fermi level. Holes are made only in the metal and within about 5.5 Å of it, since in so small a cell a further one and its images can pull the oxide's conduction band down to the Fermi level. The defect has the lowest form that a search found near its site, from starts that were built by rule or proposed by learned potentials. It's named as it was built, and its bonds show what it became. Only a few of the added and near atoms have a hole. Most near ones were picked for a bond to an added atom or for the largest change of their potential in our DFT code, so they aren't typical. The Fermi level sets its charge. Its own images are removed by that model too, with the static permittivity and a charge that is fitted to the far atoms' levels. Each binding energy is calculated as a difference from the same line in a gas, and put on an absolute scale by the measured O 1s at 539.9 eV in H₂O (as given in Huang, J. Chem. Theory Comput., 20, 7990, 2024). A shift uses no measured value. Against measurements, this study's HSE06 values (r²SCAN's at metals) were off on average by 0.32 eV (28.4%) in 55 shifts of atoms at interfaces or defects (with the right sign in 50 of the 51 of 0.3 eV or more), 0.33 eV (12.1%) in 16 shifts between layers (with the right sign in 16 of the 16 of 0.3 eV or more) and 0.42 eV (42% of a typical shift of 1 eV) in 38 lines counted from another element's or from a metal's Fermi level. Our marks are 25% with nine right signs in ten for each of the first two groups, and 0.5 eV for the third. By those, the first misses. Without GeO₂'s values, whose miss led us to change Ge's PAW file, the first group was 0.29 eV (26.6%) off, and the first misses. 49 more measured values have no calculated one. A measured peak's assignment to a bonding is itself often inferred, and some were measured on another shell, as Ga's and Ge's 3d. Of the shifts in the first two groups, O's 12 were 0.50 eV (32.1%) off. As a test of the frozen core, HSE06's shifts between gas molecules were set against all-electron ΔSCF in PySCF: O 1s was, on average over 15 shifts, 0.02 eV (1%) off. Each value is one atom's, in one small model, and atoms of one bonding differ by a few tenths of an eV in a glass. The core is frozen but for the hole."], "members": [{"member": "Al in place of N (built at N120), 2.3 Å into the amorphous HfO₂ from the electrode's outer plane at interface 1: O309, bonded to the added Al, with bonds to two Hf, one Al and one Ti", "note": "With the defect, Al312 lies 2.4 Å from the site of N120, on which it was put; 14 bonds beyond the defect's own atoms have formed or broken, so the changes include a rearrangement of the stack.", "r²SCAN": 1.35, "LAK": 1.31, "PBEsol": 1.3}, {"member": "a vacancy of N (built at N120), in the electrode's outer plane at interface 1: O309, 2.8 Å from the defect's centre, with bonds to two Hf and one Ti", "r²SCAN": 0.11, "LAK": 0.11, "PBEsol": 0.11}], "agreement": {"margin": 0.1, "all methods": {"on_each_member's_sign": {"agree": 2, "disagree": 0}, "on_each_pair's_order": {"agree": 1, "disagree": 0}}, "LAK against r²SCAN": {"on_each_member's_sign": {"agree": 2, "disagree": 0}, "on_each_pair's_order": {"agree": 1, "disagree": 0}, "mean_difference": -0.02, "mean_absolute_difference_as_percent_of_the_mean_size": 2.7, "mean_absolute_difference_in_changes_between_members_as_percent_of_their_mean_size": 3.2}, "PBEsol against r²SCAN": {"on_each_member's_sign": {"agree": 2, "disagree": 0}, "on_each_pair's_order": {"agree": 1, "disagree": 0}, "mean_difference": -0.025, "mean_absolute_difference_as_percent_of_the_mean_size": 3.4, "mean_absolute_difference_in_changes_between_members_as_percent_of_their_mean_size": 4.0}}}, {"quantity": "the change that the defect makes in an atom's Ti 2p binding energy, in eV", "methods_and_checks": ["XPS binding energies by ΔSCF in VASP 6.6.1, with plane waves to 420 eV and PAW potentials, in the meta-GGA r²SCAN, the meta-GGA LAK and the GGA PBEsol, each self-consistent. A binding energy is the total energy with one core electron taken from one atom, less the ground state's, with the atoms held. The valence electrons relax about the hole. The hole is spherical and has no spin, and the other core electrons are frozen, so there are no multiplets, spin–orbit splittings, satellites or widths. The structures were relaxed beforehand in our DFT code's r²SCAN. The runs have the one k-point (¼, ¼, 0), 0.2 eV of Gaussian smearing and no spin. The electron goes to the Fermi level, so the cell stays neutral. The hole's periodic images are removed by this study's own model of a Gaussian charge between grounded plates, with the oxide's calculated optical permittivity. The metal's electrons screen the hole, partly on its own atom, whose gain is counted in the bands within about 1 eV of the Fermi level. Holes are made only in the metal and within about 5.5 Å of it, since in so small a cell a further one and its images can pull the oxide's conduction band down to the Fermi level. The defect has the lowest form that a search found near its site, from starts that were built by rule or proposed by learned potentials. It's named as it was built, and its bonds show what it became. Only a few of the added and near atoms have a hole. Most near ones were picked for a bond to an added atom or for the largest change of their potential in our DFT code, so they aren't typical. The Fermi level sets its charge. Its own images are removed by that model too, with the static permittivity and a charge that is fitted to the far atoms' levels. Each binding energy is calculated as a difference from the same line in a gas, and put on an absolute scale by the measured Ti 2p₃/₂ at 465.4 eV in TiCl₄ (as given in Kahk, Faraday Discuss., 236, 364, 2022). A shift uses no measured value. Against measurements, this study's HSE06 values (r²SCAN's at metals) were off on average by 0.32 eV (28.4%) in 55 shifts of atoms at interfaces or defects (with the right sign in 50 of the 51 of 0.3 eV or more), 0.33 eV (12.1%) in 16 shifts between layers (with the right sign in 16 of the 16 of 0.3 eV or more) and 0.42 eV (42% of a typical shift of 1 eV) in 38 lines counted from another element's or from a metal's Fermi level. Our marks are 25% with nine right signs in ten for each of the first two groups, and 0.5 eV for the third. By those, the first misses. Without GeO₂'s values, whose miss led us to change Ge's PAW file, the first group was 0.29 eV (26.6%) off, and the first misses. 49 more measured values have no calculated one. A measured peak's assignment to a bonding is itself often inferred, and some were measured on another shell, as Ga's and Ge's 3d. As a test of the frozen core, HSE06's shifts between gas molecules were set against all-electron ΔSCF in PySCF: Ti 2p was, in one shift, 0.29 eV (7%) too large. Each value is one atom's, in one small model, and atoms of one bonding differ by a few tenths of an eV in a glass. The core is frozen but for the hole."], "members": [{"member": "Al in place of N (built at N120), 2.3 Å into the amorphous HfO₂ from the electrode's outer plane at interface 1: Ti128, 3.4 Å from the defect's centre, with bonds to four N and one O", "note": "With the defect, Al312 lies 2.4 Å from the site of N120, on which it was put; 14 bonds beyond the defect's own atoms have formed or broken, so the changes include a rearrangement of the stack.", "r²SCAN": -0.63, "LAK": -0.65, "PBEsol": -0.58}, {"member": "O in place of N (built at N120), in the electrode's outer plane at interface 1: Ti100, bonded to the added O, with bonds to five N and one O", "r²SCAN": 0.09, "LAK": 0.08, "PBEsol": 0.1}, {"member": "a vacancy of N (built at N120), in the electrode's outer plane at interface 1: Ti123, 2.2 Å from the defect's centre, with bonds to four N and one O", "r²SCAN": -0.29, "LAK": -0.29, "PBEsol": -0.3}], "agreement": {"margin": 0.1, "all methods": {"on_each_member's_sign": {"agree": 2, "disagree": 0, "too_close_to_tell": 1}, "on_each_pair's_order": {"agree": 3, "disagree": 0}}, "LAK against r²SCAN": {"on_each_member's_sign": {"agree": 2, "disagree": 0, "too_close_to_tell": 1}, "on_each_pair's_order": {"agree": 3, "disagree": 0}, "mean_difference": -0.01, "mean_absolute_difference_as_percent_of_the_mean_size": 3.0, "mean_absolute_difference_in_changes_between_members_as_percent_of_their_mean_size": 2.8}, "PBEsol against r²SCAN": {"on_each_member's_sign": {"agree": 2, "disagree": 0, "too_close_to_tell": 1}, "on_each_pair's_order": {"agree": 3, "disagree": 0}, "mean_difference": 0.0167, "mean_absolute_difference_as_percent_of_the_mean_size": 6.9, "mean_absolute_difference_in_changes_between_members_as_percent_of_their_mean_size": 8.3}}}]}